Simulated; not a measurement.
{"formula": "K7Ta(SO4)6", "space_group": "R-3", "property": "phonon spectrum", "method": {"name": "harmonic phonons by finite displacements in r²SCAN", "program": "Our DFT code for the forces and phonopy 4.13 for the interpolation, with our own scripts for the force constants and sums", "known_error": "In our tests of r²SCAN, 11 of 136 crystals with a measured structure had an imaginary mode, and in 7 crystals whose lowest mode was at 20i to 73i cm⁻¹, VASP's lay within 9 cm⁻¹ of it."}, "notes": ["The LO–TO splitting is from Born charges and ε∞ found by perturbation theory in our DFT code with r²SCAN.", "The optical frequencies at Γ are without the shift of the longitudinal modes.", "The zone's boundary is listed only where a wave doubles the cell.", "A negative frequency is an imaginary one.", "Wavevectors q are in the reciprocal axes of the conventional cell. After ≡ comes the shortest equivalent one.", "The values leave out spin–orbit coupling.", "The remaining notes are on the crystal's structure and ground state.", "In a wide-gap oxide of Ti, V, Nb, Ta, Mo or W, the gap in r²SCAN is typically 0 to 15% below the measured edge of absorption, by our tests.", "With spin–orbit coupling a gap in r²SCAN is usually too narrow, so it needn't be nearer the real one than the gap without."], "caution": "Some of these results are doubtful; see the notes after them.", "values": {"has_imaginary_modes": null, "highest_frequency_cm-1": 1267, "optical_frequencies_at_gamma_cm-1": [18, 39, 45, 45, 57, 64, 65, 65, 70, 70, 70, 70, 72, 82, 82, 83, 83, 95, 101, 111, 111, 114, 120, 120, 126, 132, 132, 133, 133, 133, 139, 143, 143, 144, 145, 145, 156, 159, 159, 166, 166, 170, 170, 179, 181, 181, 181, 191, 191, 205, 208, 250, 250, 273, 276, 276, 279, 425, 430, 430, 432, 438, 438, 440, 440, 451, 452, 452, 452, 581, 582, 583, 583, 584, 584, 592, 592, 592, 592, 595, 599, 655, 655, 659, 660, 660, 663, 824, 837, 837, 873, 873, 1028, 1048, 1048, 1051, 1052, 1052, 1111, 1194, 1207, 1207, 1215, 1215, 1219, 1236, 1236, 1237, 1242, 1242, 1260], "highest_longitudinal_frequency_at_gamma_cm-1": 1267, "frequencies_at_zone_boundary_cm-1": {"q = (0, 1/2, 1) ≡ (1/2, 1/2, 0)": [-9, 18, 34, 38, 40, 47, 48, 52, 52, 63, 63, 66, 71, 76, 77, 84, 87, 89, 93, 95, 97, 97, 99, 103, 106, 107, 113, 115, 126, 128, 131, 133, 134, 134, 137, 146, 149, 151, 153, 158, 164, 166, 166, 172, 173, 176, 179, 179, 179, 186, 191, 196, 205, 211, 250, 254, 274, 276, 281, 298, 429, 429, 432, 432, 437, 439, 440, 443, 448, 450, 451, 453, 582, 582, 585, 585, 585, 587, 590, 590, 593, 594, 595, 601, 648, 654, 660, 662, 664, 665, 828, 842, 866, 879, 890, 1028, 1048, 1049, 1050, 1052, 1055, 1111, 1200, 1201, 1207, 1210, 1223, 1223, 1232, 1234, 1238, 1253, 1265, 1267], "q = (1/2, 0, 1/2)": [23, 31, 31, 39, 41, 42, 45, 47, 49, 54, 68, 72, 74, 77, 78, 83, 86, 86, 90, 95, 96, 97, 102, 103, 107, 109, 114, 117, 122, 127, 130, 132, 134, 139, 141, 146, 149, 150, 154, 157, 159, 166, 168, 170, 172, 176, 179, 181, 182, 184, 190, 193, 208, 210, 250, 258, 273, 274, 280, 296, 429, 431, 431, 433, 438, 439, 441, 444, 449, 450, 451, 453, 581, 583, 583, 584, 586, 586, 589, 591, 592, 595, 599, 600, 648, 655, 660, 662, 664, 665, 832, 847, 866, 883, 885, 1028, 1048, 1050, 1051, 1052, 1055, 1111, 1204, 1205, 1209, 1212, 1216, 1226, 1230, 1230, 1245, 1251, 1259, 1263], "q = (0, 0, 3/2) ≡ (0, 1, 1/2)": [35, 35, 37, 39, 39, 44, 44, 48, 55, 55, 60, 62, 72, 72, 75, 75, 77, 77, 83, 93, 95, 95, 107, 111, 113, 113, 119, 119, 126, 126, 136, 136, 141, 141, 142, 142, 145, 149, 149, 155, 165, 165, 169, 173, 173, 174, 174, 179, 180, 180, 193, 193, 211, 213, 256, 256, 272, 276, 279, 279, 429, 430, 430, 433, 435, 435, 439, 439, 451, 451, 451, 452, 583, 583, 585, 585, 585, 585, 591, 591, 594, 594, 596, 601, 658, 658, 659, 660, 660, 663, 830, 841, 841, 897, 897, 1028, 1051, 1051, 1051, 1051, 1052, 1111, 1202, 1202, 1205, 1215, 1215, 1223, 1231, 1243, 1243, 1244, 1262, 1262]}, "dispersion_cm-1": {"(ζ, 0, 0)": {"ζ = 0": [0, 0, 0, 18, 39, 45, 46, 57, 64, 65, 65, 70, 70, 70, 71, 72, 82, 83, 83, 86, "…", 1236, 1237, 1242, 1242, 1260, 1266], "ζ = 3/4*": [-3, 13, 31, 35, 43, 46, 47, 51, 61, 62, 65, 68, 70, 76, 77, "…", 1236, 1237, 1253, 1266, 1266], "ζ = 11/8*": [-9, 17, 33, 38, 39, 46, 48, 51, 55, 63, 64, 67, 71, 75, 77, "…", 1234, 1238, 1253, 1265, 1267], "ζ = 3/2": [-9, 18, 34, 38, 40, 47, 48, 51, 52, 63, 63, 66, 71, 76, 77, "…", 1234, 1238, 1253, 1265, 1267]}, "(ζ, ζ, 0)": {"ζ = 0": [0, 0, 0, 18, 39, 45, 46, 57, 64, 65, 65, 70, 70, 70, 71, 72, 82, 83, 83, 86, "…", 1236, 1237, 1242, 1242, 1260, 1266], "ζ = 1/3*": [4, 18, 31, 32, 39, 44, 47, 51, 57, 59, 64, 67, 69, 75, 76, "…", 1236, 1239, 1250, 1265, 1266], "ζ = 1/2": [-9, 18, 34, 38, 40, 47, 48, 51, 52, 63, 63, 66, 71, 76, 77, "…", 1234, 1238, 1253, 1265, 1267]}, "(0, 0, ζ)": {"ζ = 0": [0, 0, 0, 19, 39, 45, 45, 62, 64, 65, 65, 70, 70, 70, 70, 73, 82, 82, 83, 83, 95, 108, 111, 111, "…", 1230, 1236, 1236, 1237, 1242, 1242, 1267], "ζ = 3/4*": [13, 13, 28, 43, 43, 45, 55, 55, 56, 61, 61, 64, 77, 77, 81, 84, 84, 89, 91, 91, 97, 100, 100, "…", 1223, 1232, 1232, 1235, 1259, 1264, 1264], "ζ = 3/2": [35, 35, 37, 39, 39, 44, 44, 48, 55, 55, 60, 62, 72, 72, 75, 75, 77, 77, 83, 93, 95, 95, 107, "…", 1223, 1231, 1243, 1243, 1244, 1262, 1262]}}, "density_of_states": {"bin_width_cm-1": 100, "percent_of_modes": [19, 26, 7, 0, 11, 10, 6, 0, 4, 0, 5, 1, 10], "percent_imaginary": 0.1}, "mean_frequency_cm-1": null, "zero_point_energy_meV_per_atom": null, "vibrational_entropy_J_per_K_mol_atoms": null, "isochoric_heat_capacity_J_per_K_mol_atoms": null}, "structure": {"cell": {"a": 15.257, "c": 9.233}, "sites": [["K", "3a", 0, 0, 0], ["K", "18f", 0.0639, 0.2834, 0.1149], ["Ta", "3b", 0, 0, 0.5], ["S", "18f", 0.0335, 0.1914, 0.7243], ["O", "18f", -0.0109, 0.1528, 0.8671], ["O", "18f", -0.0044, 0.7385, 0.3352], ["O", "18f", 0.0153, 0.9028, 0.3779], ["O", "18f", 0.1028, 0.5784, 0.389]], "relaxed_in": "r²SCAN", "starting_structure": "a measured one from the Crystallography Open Database"}, "ground_state": {"method": "r²SCAN", "program": "our DFT code", "energy_above_hull_meV_per_atom": 0, "magnetic_order": "none"}, "notes_on_the_results": {"notes": ["The force constants are from frozen waves at 4 distinct wavevectors, on a superlattice that is at least 18 Å across. One more wave was calculated, where the interpolation was imaginary.", "It isn't settled whether any mode is imaginary. The lowest calculated mode is 9i cm⁻¹ at q = (0, 1/2, 1) ≡ (1/2, 1/2, 0). That mode's stiffness is within the calculation's noise of zero. It has 59% of its kinetic energy on O and 37% on K. O moves furthest.", "The sums over the modes don't count as values, since they need every mode to be real, which is in doubt. With every imaginary mode, which is 0.1% of all, taken as a real one of the same size, the sums over the zone give a mean frequency of 444 cm⁻¹, a zero-point energy of 82.6 meV per atom, and at 298 K an entropy of 23.8 and a heat capacity of 17.2 J/(K·mol of atoms). The lowest gap in the spectrum runs from 213 to 250 cm⁻¹.", "The dispersion's lines are in the reciprocal axes of the conventional cell, and run from Γ up to the wave that doubles the primitive cell. A point with * is interpolated, which is least sure for the lowest branches, and can make a real mode imaginary. At ζ = 0 the longitudinal modes have their shift for that direction. Here the interpolation may well make the lowest modes too soft. Only the lowest and the highest modes are listed, and … stands for the rest."]}, "run_times": {"this_property": ["Our DFT code, r²SCAN single point, 235 runs: from 12 s (38 atoms, 32 k-points) to 2.0 min (228 atoms, 4 k-points) on 16 vCPUs, summing to 3.0 h.", "Our DFT code, r²SCAN single point (38 atoms, 24 k-points): 49 s on 4 vCPUs (Intel Xeon).", "Our DFT code, r²SCAN DFPT permittivity and Born charges with their ground state (38 atoms, 3×3×3 k-mesh, further k-points of its own for the field's response): 24 s on 16 vCPUs (Intel Xeon).", "phonopy, phonon spectrum and thermal properties from given force constants (38 atoms): 20 s on 4 vCPUs (Intel Xeon).", "phonopy, phonon density of states from given force constants (38 atoms): 4 s on 4 vCPUs (AMD EPYC).", "phonopy, phonon dispersion from given force constants (38 atoms): 3 s on 4 vCPUs (AMD EPYC).", "Together these used 48 vCPU-hours."]}}